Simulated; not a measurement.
{"formula": "BaTiO3", "space_group": "R3m", "property": "vacancy", "of": {"defect": "O vacancy", "charge": 0}, "method": {"name": "r²SCAN supercell, relaxed in a fixed cell", "program": "dft", "known_error": "In 25 pure metals the vacancy's energy was 0.3 eV from the measured one on average and up to 1.1 eV off, and O's in twelve oxides 0.8 eV and up to 1.9; no alloy or metallic compound was checked, and of magnetic compounds only two oxides, whose O vacancies were 0.3 and 0.9 eV too high."}, "notes": ["It is in a supercell of 80 atoms that repeats every 11.4 Å.", "In the compound the chemical potential of O is at most its element's, and wherever it is lower, the vacancy costs less by as much.", "Only the neutral defect was calculated, though in a crystal with a gap a charged one may cost less.", "The remaining notes are on the crystal's structure and ground state.", "The gap in r²SCAN is typically 20 to 30% too narrow, by our tests."], "values": {"formation_energy_with_its_atom_put_in_its_element_eV": 5.72, "the_same_with_no_atom_moved_eV": 6.42, "may_be_in_an_excited_spin_state": true, "element_as": "O₂ molecules", "change_of_net_moment_muB": null}, "structure": {"cell": {"a": 5.68, "c": 6.994}, "sites": [["Ba", "3a", 0, 0, 0], ["Ti", "3a", 0, 0, 0.4866], ["O", "9b", 0.1635, 0.8365, 0.3496]], "relaxed_in": "r²SCAN", "starting_structure": "a measured one from the Crystallography Open Database"}, "ground_state": {"method": "r²SCAN", "program": "dft", "energy_above_hull_meV_per_atom": 0, "magnetic_order": "none"}, "notes_on_the_results": {"notes": ["Relaxing moves the nearest atoms: 2 Ti by 0.16 to 0.34 Å outwards.", "The crystal's gap in r²SCAN is 2.87 eV, and the vacancy leaves 2.0 electrons in levels about 0.2 eV under the conduction band. In so small a cell, the vacancy's energy can lie 0.5 eV from a lone one's.", "A learned potential (PET-OMat) gave DFT its first guess, and found no other low minimum by pushing the atoms around this vacancy. From the undistorted crystal, DFT reached the same energy.", "Only parallel spins were started, and gave 1.8 μB. Opposed ones may lie lower, as they did by 0.4 eV in our one such test, so the moment isn't settled, and the energy may be too high."]}, "run_times": {"this_property": ["The learned potential PET-OMat, relaxations of a supercell with a vacancy (79 atoms, 1 defect position): 45 s on 16 vCPUs (AMD EPYC).", "r²SCAN relaxation in a fixed cell, 5 runs (9 k-points): from 3.5 min (80 atoms, 6 steps) to 19 min (79 atoms, spin-polarised, 6 steps) on 16 vCPUs, summing to 51 min.", "r²SCAN single point, 7 runs (79 atoms, spin-polarised): from 1.7 min to 3.7 min (both of those: 9 k-points) on 16 vCPUs, summing to 18 min.", "r²SCAN single point, 2 runs (5 atoms): 2 s (144 k-points) and 2 s (256 k-points) on 4 vCPUs (AMD EPYC).", "Together these used 19 vCPU-hours.", "Its runs, timed or not, include those on the perfect crystal, but not any shared ones behind its element's energy."]}}